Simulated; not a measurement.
{"formula": "C15H16Cl2N2Pd", "space_group": "P-1", "property": "Bader charges", "method": {"name": "r²SCAN+rVV10, with Bader's analysis of the density", "program": "our DFT code", "known_error": "In our tests on over 100 crystals, our DFT code's and VASP's mean charges of an element differed by 0.01 e in the median, and by about 0.3 e at most, in perchlorates, where our DFT code's match a calculation with all the electrons."}, "notes": ["Sites are numbered by element in the order of the structure's list, and are given only where an element's atoms differ by 0.05 e or more.", "A Bader charge is not an oxidation state: in a salt it's usually smaller, and in an alloy it also counts how the atoms share the space.", "Our own script averages the atoms' charges, and gives any maximum of the density on a bond between two like atoms of a non-metal or metalloid to those atoms.", "The remaining notes are on the crystal's structure and ground state.", "In a crystal of molecules, the gap in r²SCAN+rVV10 was typically 35 to 45% narrower than by G₀W₀ in our tests."], "structure": {"cell": {"a": 7.521, "b": 9.087, "c": 11.882, "alpha": 82.48, "beta": 77.53, "gamma": 70.17}, "sites": [["N", "2i", 0.1069, 0.1741, 0.0723], ["N", "2i", 0.3911, 0.6657, 0.6935], ["H", "2i", 0.0212, 0.3401, 0.9364], ["H", "2i", 0.0328, 0.7225, 0.3944], ["H", "2i", 0.0661, 0.8413, 0.1945], ["H", "2i", 0.0874, 0.0886, 0.0329], ["H", "2i", 0.162, 0.3862, 0.0205], ["H", "2i", 0.1421, 0.926, 0.6247], ["H", "2i", 0.1564, 0.5099, 0.5375], ["H", "2i", 0.1871, 0.0687, 0.4345], ["H", "2i", 0.2721, 0.2388, 0.9184], ["H", "2i", 0.2408, 0.014, 0.1966], ["H", "2i", 0.2716, 0.2844, 0.6713], ["H", "2i", 0.3018, 0.1899, 0.1689], ["H", "2i", 0.3581, 0.7237, 0.0499], ["H", "2i", 0.3995, 0.0423, 0.0675], ["H", "2i", 0.3868, 0.5145, 0.8977], ["H", "2i", 0.4852, 0.9681, 0.289], ["Pd", "2i", 0.1425, 0.7457, 0.8107], ["C", "2i", 0.1427, 0.2924, 0.981], ["C", "2i", 0.1591, 0.6728, 0.3299], ["C", "2i", 0.1787, 0.7385, 0.2197], ["C", "2i", 0.2691, 0.8805, 0.5596], ["C", "2i", 0.2728, 0.1004, 0.13], ["C", "2i", 0.2809, 0.4599, 0.4718], ["C", "2i", 0.2955, 0.9592, 0.454], ["C", "2i", 0.3014, 0.5344, 0.3623], ["C", "2i", 0.3444, 0.67, 0.1372], ["C", "2i", 0.3994, 0.2365, 0.6073], ["C", "2i", 0.4119, 0.74, 0.5876], ["C", "2i", 0.42, 0.3207, 0.4986], ["C", "2i", 0.4633, 0.9016, 0.3703], ["C", "2i", 0.4696, 0.4657, 0.2787], ["C", "2i", 0.4864, 0.5379, 0.1656], ["Cl", "2i", 0.0205, 0.577, 0.7488], ["Cl", "2i", 0.2511, 0.9262, 0.8723]], "relaxed_in": "r²SCAN+rVV10", "starting_structure": "a measured one from the Crystallography Open Database"}, "values": {"mean_charges_e": {"N": -1.15, "H": 0.09, "Pd": 0.71, "C": 0.09, "Cl": -0.58}, "charges_of_unlike_sites_e": {"N1": -1.05, "N2": -1.25, "H1": 0.06, "H2": 0.06, "H3": 0.07, "H4": 0.43, "H5": 0.05, "H6": 0.06, "H7": 0.11, "H8": 0.06, "H9": 0.04, "H10": 0.04, "H11": 0.09, "H12": 0.07, "H13": 0.09, "H14": 0.03, "H15": 0.06, "H16": 0.08, "C1": 0.29, "C2": -0.02, "C3": -0.03, "C4": -0.02, "C5": 0.29, "C6": -0.04, "C7": -0.03, "C8": 0.01, "C9": -0.04, "C10": -0.03, "C11": 0.51, "C12": -0.01, "C13": -0.02, "C14": 0.52, "C15": -0.02}, "mean_basin_volumes_Å3": {"N": 10.6, "H": 6.5, "Pd": 18.3, "C": 10.7, "Cl": 31.3}}, "ground_state": {"method": "r²SCAN+rVV10", "program": "our DFT code", "energy_above_hull_meV_per_atom": 181, "magnetic_order": "none"}, "run_times": {"this_property": ["Our DFT code, r²SCAN+rVV10 single point with Bader charges (72 atoms, 60 k-points): 81 s on 16 vCPUs (Intel Xeon)."]}}